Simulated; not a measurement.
{"step": "CHCHC* → CHC* + CH*", "face": "Ru(10-15)", "about": "Part of a network of reactions for the thermal atomic layer deposition of Ru on itself. The slab was cut from the crystal at rev-vdW-DF2's lattice (a = 2.711, c = 4.276 Å), and is 7.2 Å thick, with its lowest 50% of atoms held. It has narrow (0001) terraces, between steps of both close-packed sorts. In rev-vdW-DF2's tests of this slab with Cl, CO and an adatom, a finer k-mesh than the energies' moved an energy of adsorption by up to 0.01 eV (0.6%), a wider cell (where the site was the same) by 0.01 eV (0.6%), and more held layers by 0.13 eV (7.0%), where the percentages are of those energies' mean size.", "method": "Plane-wave PAW DFT in our DFT code. rev-vdW-DF2 made the structures and vibrations, from starts that learned potentials proposed, and r²SCAN+rVV10, optB88-vdW and RPBE are single points on those structures. optB88-vdW is close kin to rev-vdW-DF2, so their agreement shows little, and RPBE has no dispersion, so it binds large fragments too weakly. A star marks what is adsorbed. Each fragment is alone in its cell on a clean face, where a film that grows is crowded and rough. Energies are electronic, with no zero-point energy unless they say so. The slab is Ru80, with its lowest 40 atoms held, in a cell of 1.35 nm² by 22.5 Å, with a dipole correction. Its k-mesh is 2×2 shifted for structures and 3×3 for energies, which are extrapolated from a Gaussian smearing of 0.2 eV. Each energy had a search for lower electronic states. rev-vdW-DF2's also tested for a magnet, and the other methods have spin only where it found one. Wavenumbers are with the slab held still, so by the reduced mass the stretch of a bond to one of its atoms is too low, by up to about half where that atom is much the lighter. Reactants and products are each at their lowest found, and apart, from runs that aren't among those timed here. Atoms count as bonded within 1.22 times the sum of their covalent radii plus 0.1 Å, and hollows of different stacking aren't told apart.", "search": "The learned potential PET-MAD began 18 scans and 40 guesses with the bonds half made, and refined the lowest, which it also tried at 24 other places. Another learned potential climbed from 32 copies of the lowest tops. DFT tried 4 of the lowest paths, and a lower one may exist. Moves between sites and conformers are taken to be faster than the step. One calculator jumped between all these structures, which is the likely cause of any warning on its trajectory's energy.", "known_errors": ["Against 15 barriers of small molecules on Ru, Rh, Ir and NiAl, derived from measurements (three are those of functionals that match molecular beams, one of them RPBE), the mean absolute error was 0.41 eV (46% of the mean size) in rev-vdW-DF2, 0.50 (55%) in r²SCAN+rVV10, 0.35 (39%) in optB88-vdW and 0.16 (18%) in RPBE. On average rev-vdW-DF2 put the 7 from the gas 0.56 eV (77%) too low, the 5 splittings on the surface 0.29 eV (31%) too low and the 3 recombinations 0.28 eV (22%) too high. In rev-vdW-DF2, 29 differences between them of over 0.2 eV (0.87 on average) were 58% off, and 86% had the right sign. So rev-vdW-DF2 missed our pass mark (0.2 eV and 25%, with differences under 50% off and 85% right in sign). RPBE met it. Trends between faces are barely tested. No measured case had a halogen, a precursor or a large ligand, or was on Mo or a silicide.", "A random 162 steps were searched again on PET-MAD alone, about three times as hard and from another seed. In rev-vdW-DF2 its top was over 0.1 eV lower (about 14% of a typical barrier) in 24, and that much higher in 11. Only 10 of the lower ones were converged saddles that lead to the products, and those were at most 0.5 eV lower.", "As a test of the program alone, VASP made r²SCAN+rVV10 single points on the same structures for 1099 steps of smaller fragments without spin. Its barriers differed from our DFT code's by a mean 0.004 eV (0.6% of their mean size), and by at most 0.03."], "outcome": "The top is a saddle that was converged on DFT's forces, with a negative curvature along its mode. DFT relaxations from its two sides gave the structures before and after it. Those could stop at 0.05 eV/Å, so either may be a shelf and no true minimum.", "top_above_the_reactants_eV": {"rev-vdW-DF2": 1.29, "r²SCAN+rVV10": 1.35, "optB88-vdW": 1.34, "RPBE": 1.31, "range": "0.06 eV, 5% of their mean size (0.06 eV without RPBE)"}, "reaction_energy_eV": {"rev-vdW-DF2": -0.38, "r²SCAN+rVV10": -0.46, "optB88-vdW": -0.26, "RPBE": -0.27, "range": "0.20 eV, 58% of their mean size (0.20 eV without RPBE)", "signs": "agree"}, "rates": {"about": "By transition-state theory, at kT/h over the highest in free energy of the top and the two sides, with no tunnelling, diffusion or count of equivalent paths. Where two fragments meet, a constant is per site, and is to be multiplied by both coverages. The adsorbate's atoms vibrate harmonically on a rigid slab, with imaginary modes and those under 50 cm⁻¹ raised to that, which understates the entropy of what is loosely bound.", "°C": [200, 300, 400], "forward": {"rev-vdW-DF2_zero_point_change_to_the_top_eV": -0.09, "rev-vdW-DF2_prefactor_over_the_top_at_300_°C_per_s": "7.9e+12", "log10_rate_constant_per_s": {"rev-vdW-DF2": [0.1, 2.4, 4.0], "r²SCAN+rVV10": [-0.6, 1.8, 3.5], "optB88-vdW": [-0.5, 1.9, 3.6], "RPBE": [-0.1, 2.2, 3.8], "range": [0.7, 0.6, 0.5], "range_without_RPBE": [0.7, 0.6, 0.5]}}, "backward": {"rev-vdW-DF2_zero_point_change_to_the_top_eV": 0.02, "rev-vdW-DF2_prefactor_over_the_top_at_300_°C_per_s": "4.7e+12", "log10_rate_constant_per_s": {"rev-vdW-DF2": [-5.3, -2.2, 0.0], "r²SCAN+rVV10": [-6.8, -3.4, -1.0], "optB88-vdW": [-4.7, -1.6, 0.5], "RPBE": [-4.4, -1.4, 0.7], "range": [2.4, 2.0, 1.7], "range_without_RPBE": [2.1, 1.8, 1.5]}}}, "in_rev-vdW-DF2": {"apart": {"CHCHC*": "C to 3 Ru; C to 1 Ru; C to 2 Ru", "CH*": "C to 4 Ru", "CHC*": "C to 3 Ru; C to 2 Ru"}, "along_the_path": {"before": {"eV_against_the_top_on_the_structures_mesh": -1.23, "parting_C2–C4_Å": 1.42, "bonded": "C to 3 Ru; C to 1 Ru; C to 2 Ru"}, "top": {"eV_against_the_top_on_the_structures_mesh": 0.0, "parting_C2–C4_Å": 1.75, "bonded": "C to 3 Ru (×2); C to 2 Ru"}, "after": {"eV_against_the_top_on_the_structures_mesh": -0.92, "parting_C2–C4_Å": 2.77, "bonded": "C to 3 Ru (×2); C to 2 Ru"}}, "at_the_top": {"bonds_to_the_slab_Å": {"C1–Ru(s)": [2.05, 2.05, 2.18], "C2–Ru(s)": [2.2, 2.2], "C4–Ru(s)": [1.98, 1.98, 2.35]}, "own_bonds_Å": {"C1–C2": 1.46, "C2–H3": 1.1, "C2–C4": 1.75, "C4–H5": 1.1}, "bader_charge_e": -1.03, "bader_charges_e": {"C1": -0.46, "C2": -0.27, "H3": 0.08, "C4": -0.46, "H5": 0.08}, "work_function_eV": {"clean": 4.87, "with_it": 4.71}, "d_band_centre_of_the_bonded_atoms_when_clean_eV": -1.46, "largest_move_of_a_slab_atom_Å": 0.33, "wavenumbers_cm-1": "297i 215 321 400 428 539 561 575 703 753 834 1030 1091 2974 3032", "structure_Å": "C1 0.00 0.00 -0.02; C2 1.06 0.11 0.99; H3 0.79 0.08 2.05; C4 2.80 0.30 0.92; H5 3.21 0.35 1.94; Ru(s) 0.22 -1.38 -1.52; Ru(s) -0.08 1.39 -1.52; Ru(s) -2.08 -0.23 -0.62; Ru(s) 2.33 -1.38 -0.01; Ru(s) 1.98 1.84 -0.01; Ru(s) 4.39 0.47 -0.81"}}, "run_times": ["a search for a fragment's poses with the learned potential PET-MAD (85 atoms): 429 s on 16 vCPUs (AMD EPYC).", "a search for a step's saddles with the learned potential PET-MAD (85 atoms): 342 s on 16 vCPUs (Intel Xeon).", "rev-vdW-DF2 search for a saddle and its ends in our DFT code, with the learned potential PET-MAD choosing the steps, 2 runs (85 atoms): 553 to 1,021 s each on 16 vCPUs (AMD EPYC).", "rev-vdW-DF2 relaxation of a slab in our DFT code (80 atoms): 45 s on 16 vCPUs (AMD EPYC).", "rev-vdW-DF2 single point on a slab in our DFT code, with a search for lower electronic states, 3 runs (80 to 85 atoms): 29 to 1,358 s each on 16 vCPUs (AMD EPYC, Intel Xeon).", "r²SCAN+rVV10 single point on a slab in our DFT code, with a search for lower electronic states, 2 runs (80 to 85 atoms): 156 to 268 s each on 16 vCPUs (AMD EPYC, Intel Xeon).", "optB88-vdW single point on a slab in our DFT code, with a search for lower electronic states, 2 runs (80 to 85 atoms): 54 to 74 s each on 16 vCPUs (AMD EPYC, Intel Xeon).", "RPBE single point on a slab in our DFT code, with a search for lower electronic states, 2 runs (80 to 85 atoms): 37 to 74 s each on 16 vCPUs (AMD EPYC, Intel Xeon).", "searches for saddles and their ends with a learned potential, and not DFT (85 atoms): 24 s on one shared H100.", "rev-vdW-DF2 force constants of an adsorbate by finite differences in our DFT code (85 atoms): 561 s on 16 vCPUs (AMD EPYC)."]}